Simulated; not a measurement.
{"formula": "CaZn2IrO6", "space_group": "C2/c", "property": "refractive index and optical absorption", "method": {"name": "r²SCAN by independent particles, moved to HSE06's gap, without excitons, local fields, phonons or spin–orbit coupling", "program": "dft", "known_error": "We have no test on magnets, and in our tests on 54 other crystals with direct gaps over 1.2 eV, it missed the refractive index measured below the gap by 3% on average."}, "notes": ["Spin–orbit coupling, which is left out, may change the gap and this spectrum.", "The onsets share the error of HSE06's gap. In our one test on a magnet of a 4d or 5d metal HSE06's gap was about 2 eV wider than the measured one, and in 44 magnetic insulators of 3d metals it missed by 0.7 eV on average.", "Coordinates of k are in the reciprocal axes of the conventional cell.", "The remaining notes are on the crystal's structure and ground state.", "The magnetic orders were compared without spin–orbit coupling, which is strong on Ir, and can change which is lowest.", "r²SCAN can choose the wrong magnetic order, or give one to a crystal that really has none."], "caution": "Some of these results are doubtful; see the notes after them.", "structure": {"cell": {"a": 9.416, "b": 9.428, "c": 5.55, "beta": 96.28}, "sites": [["Ca", "4e", 0, 0.0906, 0.25], ["Zn", "8f", 0.1778, 0.4075, 0.3015], ["Ir", "4e", 0, 0.7277, 0.25], ["O", "8f", 0.1039, 0.2707, 0.0624], ["O", "8f", 0.1164, 0.1156, 0.6375], ["O", "8f", 0.1275, 0.4122, 0.6369]], "relaxed_in": "r²SCAN", "starting_structure": "a calculated one from the Alexandria database"}, "values": {"refractive_index_at_long_wavelengths": 2.58, "electronic_permittivity": 6.64, "refractive_index_at_589_nm": 3.63, "refractive_index_at_589_nm_by_polarisation": {"along b": 3.48, "at 27° from a": 3.57, "at 21° from c": 3.86}, "birefringence_at_long_wavelengths": 0.149, "birefringence_at_589_nm": 0.373, "abbe_number": null, "onset_of_direct_absorption_at_1_per_μm_eV": 1.94, "onset_above_band_gap_eV": 0.27, "onset_of_direct_absorption_at_10_per_μm_eV": 2.12, "direct_absorption_at_589_nm_per_μm": 8.2, "efficiency_of_an_ideal_solar_cell_0.5_μm_thick_by_direct_absorption_percent": 20.1}, "ground_state": {"method": "r²SCAN", "program": "dft", "energy_above_hull_meV_per_atom": 56, "magnetic_order": "antiferromagnetic"}, "notes_on_the_results": {"notes": ["Every transition is moved up by 1.21 eV, which makes the least direct gap 1.88 eV, as in HSE06. The band gap in HSE06 is 1.67 eV, and without phonons nothing is absorbed between the two.", "The transition across r²SCAN's least direct gap, at a point near k = (0.26, 0.66, 0.44), is forbidden or nearly so: its Kane energy 2|p|²/m is under 0.01 eV. No transition at that point up to 3.0 eV higher has a mean Kane energy of 1 eV.", "Some polarisation reaches 1 per μm at 1.91 eV, and at 2.00 eV all of them do, a spread of 0.09 eV. The first polarisation lies at 4° from c and the last nearly perpendicular to the bc plane, 87° apart.", "Up to 9 eV, the mean ε₂, smoothed by 0.1 eV, has peaks of 13 at 2.5 eV, 7.1 at 3.5 eV and 4.7 at 7.8 eV.", "Light of 589 nm lies above the direct gap, so the index there is the real part of a complex one, which we haven't tested and which can change fast with the wavelength. The mean index doesn't rise from 656 nm to 486, where it is 3.17 and 2.21, so it has no Abbe number.", "Sunlight (AM1.5G) offers 23.3 mA/cm² above the band gap of 1.67 eV, of which a film 500 nm thick on a mirror, with no reflection at its front, absorbs 16.0 by direct transitions. With only the radiative loss of a perfect absorber with that gap, a film's efficiency would be 20.1%. That is as uncertain as the absorption near the edge.", "The shift exceeds the gap that it corrects, so the strength of the absorption near the edge is uncertain. Where that absorption is strong, the index is uncertain too, even at long wavelengths. In a magnet one shift for all transitions is crude, and those within an ion's own shell, which colour many such crystals, are missing. If p, d or f levels of Ir form a band edge, spin–orbit coupling mixes them, which can brighten a weak or forbidden transition, though not one that parity forbids, and can shrink the spread between polarisations.", "HSE06 can hold up moments and open a false gap in a compound of a 4d or 5d metal that is really a metal, as many ruthenates and molybdates are.", "The remaining notes are on the crystal's structure and ground state.", "Without a U, the gap in r²SCAN of a compound with moments on an open d shell can be several times too narrow."]}, "run_times": {"this_property": ["HSE06 single point with band energies (20 atoms, 32 k-points, bands at 1 k-point, spin-polarised): 56 s on 16 vCPUs (AMD EPYC).", "r²SCAN single point with independent-particle optics (20 atoms, 160 k-points, 80-point k-mesh for the optics, 163 bands, k·p interpolation between the k-points, spin-polarised): 1.7 min on 16 vCPUs (Intel Xeon).", "r²SCAN single point with independent-particle optics (20 atoms, 160 k-points, 1 k-point for the optics, 46 empty bands, spin-polarised): 77 s on 16 vCPUs (AMD EPYC).", "Together these used 62 vCPU-minutes."]}}